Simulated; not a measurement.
{"formula": "Na3AlS3", "space_group": "P2_1/c", "property": "band gap", "method": {"name": "HSE06, without phonons or spin–orbit coupling, but for the values that name the coupling", "program": "dft", "known_error": "In our tests on crystals other than halides to which it gave 4 to 6 eV, HSE06 missed 14 measured band gaps by 0.4 eV on average, nearly always too narrow, and 28 edges of absorption by as much, either way."}, "notes": ["Coordinates of k are in the reciprocal axes of the conventional cell."], "values": {"band_gap_eV": 4.07, "gap_type": "direct", "valence_top_at": "Γ", "conduction_bottom_at": "Γ", "least_direct_gap_eV": 4.07, "band_gap_with_spin_orbit_eV": 4.07}, "structure": {"cell": {"a": 13.619, "b": 12.053, "c": 7.61, "beta": 98.96}, "sites": [["Na", "4e", 0.0133, 0.2481, 0.0014], ["Na", "4e", 0.1941, 0.5165, 0.5828], ["Na", "4e", 0.2403, 0.6937, 0.0375], ["Na", "4e", 0.2438, 0.1731, 0.4954], ["Na", "4e", 0.3662, 0.088, 0.8898], ["Na", "4e", 0.4742, 0.7363, 0.9207], ["Al", "4e", 0.0733, 0.5063, 0.1748], ["Al", "4e", 0.4347, 0.0216, 0.3197], ["S", "4e", 0.0974, 0.5041, 0.8817], ["S", "4e", 0.1228, 0.6664, 0.3003], ["S", "4e", 0.147, 0.1415, 0.8091], ["S", "4e", 0.371, 0.1848, 0.2376], ["S", "4e", 0.3877, 0.6097, 0.6202], ["S", "4e", 0.3957, 0.5323, 0.0898]], "relaxed_in": "r²SCAN", "starting_structure": "a measured one from the Crystallography Open Database"}, "ground_state": {"method": "r²SCAN", "program": "dft", "energy_above_hull_meV_per_atom": 0, "band_gap_eV": 3.65, "magnetic_order": "none"}, "notes_on_the_results": {"notes": ["The valence bands are as high at a point near k = (0, 0.22, 0), to within 0.01 eV.", "Spin–orbit coupling doesn't change the gap in r²SCAN on this structure, and so is taken not to change HSE06's."]}, "run_times": {"this_property": ["HSE06 single point with band energies (56 atoms, 4 k-points, bands at 7 k-points): 80 s on 32 vCPUs (Intel Xeon).", "r²SCAN+SOC single point with band energies (56 atoms, 12 k-points, with a search for the band edges over many further k-points): 83 s on 16 vCPUs (Intel Xeon).", "Together these used 65 vCPU-minutes.", "Of these, the runs added for a study of the band edges with spin–orbit coupling (methods run: r²SCAN+SOC) used 22 vCPU-minutes.", "A calculation may also rest on runs that weren't added for it."]}}